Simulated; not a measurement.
{"formula": "RbNaCd3S4", "space_group": "Cm", "property": "band gap", "method": {"name": "HSE06, without phonons or spin–orbit coupling, but for the values that name the coupling", "program": "dft", "known_error": "In our tests on 150 semiconductors to which it gave 1 to 4 eV, HSE06 missed the measured gap by 0.3 eV on average, and was up to about 1 eV too narrow in ionic ones."}, "structure": {"cell": {"a": 15.015, "b": 4.164, "c": 10.687, "beta": 134.85}, "sites": [["Rb", "2a", 0, 0, 0], ["Na", "2a", 0.1677, 0, 0.8038], ["Cd", "2a", 0.3771, 0, 0.5653], ["Cd", "2a", 0.6371, 0, 0.4484], ["Cd", "2a", 0.8162, 0, 0.1709], ["S", "2a", 0.239, 0, 0.6342], ["S", "2a", 0.4123, 0, 0.1661], ["S", "2a", 0.5914, 0, 0.8627], ["S", "2a", 0.7804, 0, 0.3698]], "relaxed_in": "r²SCAN+rVV10", "starting_structure": "a calculated one, made by putting other elements into a structure from the Materials Project or the Crystallography Open Database and relaxing it with the learned potential PET-OMat"}, "values": {"band_gap_eV": 2.36, "gap_type": "direct", "valence_top_at": "Γ", "conduction_bottom_at": "Γ", "least_direct_gap_eV": 2.36, "band_gap_with_spin_orbit_eV": 2.36}, "ground_state": {"method": "r²SCAN+rVV10", "program": "dft", "energy_above_hull_meV_per_atom": 32, "band_gap_eV": 1.74, "magnetic_order": "none"}, "notes_on_the_results": {"notes": ["Spin–orbit coupling doesn't change the gap in r²SCAN on this structure, and so is taken not to change HSE06's."]}, "run_times": {"this_property": ["HSE06 single point with band energies (9 atoms, 60 k-points, bands at 3 k-points): 36 s on 16 vCPUs (Intel Xeon).", "r²SCAN single point, 2 runs (9 atoms): 12 s (48 k-points) and 26 s (160 k-points) on 4 vCPUs (Intel Xeon).", "r²SCAN single point with band energies (9 atoms, 48 k-points, bands at 105 k-points): 14 s on 16 vCPUs (Intel Xeon).", "r²SCAN single point with band energies (9 atoms, 48 k-points, bands at 5 k-points): 14 s on 4 vCPUs (Intel Xeon).", "r²SCAN+SOC single point with band energies (9 atoms, 48 k-points, with a search for the band edges over many further k-points): 59 s on 16 vCPUs (Intel Xeon).", "Together these used 33 vCPU-minutes.", "Of these, the runs added for a study of the band edges with spin–orbit coupling (methods run: r²SCAN, r²SCAN+SOC) used 23 vCPU-minutes.", "A calculation may also rest on runs that weren't added for it."]}}